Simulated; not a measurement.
{"formula": "ZnCN2", "space_group": "I-42d", "property": "barrier to an ion's migration", "of": {"ion": "Zn", "charge": 2, "mechanism": "interstitial", "path": "the easiest"}, "method": {"name": "HSE06 in a supercell, on paths from nudged elastic bands in the learned potential PET-MAD", "program": "The DFT code, with UPET 0.3.1 and ASE 3.30 for the paths", "known_error": "In our tests on 21 barriers of charged defects in insulators, nearly all of them vacancies, HSE06 missed the measured one by 0.16 eV on average and was too low in 17, where r²SCAN missed by 0.13 eV."}, "notes": ["The barrier is the least energy, above the lowest form of one isolated interstitial, at which the hops that were found join into an endless path. The energy to make the interstitial, its binding to other defects, and zero-point motion are left out.", "The supercell has 48 atoms and repeats every 8.8 Å, with the crystal's lattice held. The interstitial is made by adding Zn²⁺, against a uniform background charge, so no polaron goes with it. The lattice is r²SCAN's, and HSE06's own could give another barrier. The potential has no notion of charge, so its own energies may be those of another charge.", "The potential's own values and the hops' lengths come from structures that the learned potential PET-MAD relaxed and DFT didn't. The potential was trained on r²SCAN, and has no notion of charge.", "HSE06 samples the supercell's whole zone with one special k-point.", "The ions may move in turn, so at the saddle the one that moves farthest needn't be in the bottleneck.", "The limiting hop is that of DFT's path, and needn't be the one that sets the potential's own barrier.", "Within one search, any second potential only recalculates the energies, with no atom moved, and its figures aren't given here.", "Fixed settings of the search for hops, unless a run says otherwise: BFGS relaxes the defect's forms to 0.015 eV/Å or for 150 steps, whichever comes first. A band starts with 5 to 9 images between its ends, and has springs of 1 eV/Å² and the improved tangent. FIRE moves it to 0.3 eV/Å or for 25 steps, and then, with its top image climbing and looser limits for the others, to 0.04 eV/Å or for 80 steps. A band that passes a resting place is split there. A top image that hasn't settled is then moved on its own, by BFGS. A hop is given up if its ends relax to other places, if over 0.12 eV/Å is left on its top image, or if an atom jumps over 2.2 Å between images. In a larger cell BFGS relaxes each form and saddle to 0.01 eV/Å or for 110 steps, with a saddle kept from moving along its band. Any band still running 120 minutes into the search is stopped, and so is any relaxation at 180 minutes.", "Fixed settings of DFT's correction of a hop: it takes up to 10 quasi-Newton steps, which start from the potential's force constants and move no atom over 0.2 Å. They end once the next is predicted to change the energy by under 0.02 eV, or 0.06 after the last that is allowed, and that change is added. A saddle whose first forces reach 0.15 eV/Å (rms) is also tested by a step off it, if any step is left. HSE06 takes its own such steps after the semilocal functional's, from that one's geometry and force constants wherever it has settled the cell.", "The remaining notes are on the crystal's structure and ground state.", "The gap in r²SCAN is typically 20 to 30% too narrow, by our tests."], "caution": "Some of these results are doubtful; see the notes after them.", "values": {"barrier_eV": 0.09, "path_crosses_the_crystal": "in all three directions", "hops_calculated_in_DFT": [{"between": "form B and form C", "length_Å": 1.06, "saddle_above_the_lowest_form_eV": 0.06}, {"between": "form B and form C", "length_Å": 1.11, "saddle_above_the_lowest_form_eV": 0.07}, {"between": "form B and form A", "atoms_move_by_Å": [1.12, 1.06], "saddle_above_the_lowest_form_eV": 0.09}, {"between": "form A and form C", "length_Å": 1.1, "saddle_above_the_lowest_form_eV": 0.14}, {"between": "form C and form D", "length_Å": 1.13, "saddle_above_the_lowest_form_eV": 0.18}], "energy_above_the_lowest_form_eV": {"form B": 0.0, "form A": 0.01, "form C": 0.06, "form D": 0.18}, "neighbours_of_the_ion_that_moves_farthest": {"at_the_limiting_saddle": "3 N at 1.91 to 1.97 Å, 2 more N at 2.67 to 2.75 Å and 3 C at 2.81 to 3.00 Å", "nearest_other_atom_there": "Zn at 2.81 Å", "nearest_N_there_had_they_not_moved": "1.80 to 1.97 Å"}, "by_the_learned_potential_alone": {"barrier_without_size_correction_eV": null, "energies_along_the_limiting_hop_without_size_correction_eV": [0.06, 0.09, 0.13, 0.07, 0.0, 0.06, 0.12, 0.08, 0.04], "limiting_hop_bows_by_Å": 0.2}}, "structure": {"cell": {"a": 8.785, "c": 5.412}, "sites": [["Zn", "8d", 0.0464, 0.25, 0.125], ["C", "8d", 0.5686, 0.25, 0.125], ["N", "16e", 0.0724, 0.6913, 0.4201]], "relaxed_in": "r²SCAN", "starting_structure": "a measured one from the Crystallography Open Database"}, "ground_state": {"method": "r²SCAN", "program": "dft", "energy_above_hull_meV_per_atom": 0, "magnetic_order": "none"}, "notes_on_the_results": {"notes": ["As the potential relaxes it in this supercell, without DFT, the interstitial can rest in several forms. Form A is a pair of Zn atoms 2.62 Å apart, in place of one on a site of Zn. Form B, which is 0.02 eV higher, is spread out, with 3 Zn atoms off their sites in place of 2, whose sites span 3.44 Å. Form C, which is 0.11 eV higher, is a pair of Zn atoms 2.97 Å apart, in place of one on a site of Zn. Form D, which is 0.29 eV higher, is at (0.00, 0.00, 0.00), with 4 N at 1.98 Å and 4 Zn at 2.67 Å.", "The barrier isn't corrected for the strain between the defect and its periodic copies, which is often worth 0.1 eV. The potential's correction, from a cell of 240 atoms (16.1 Å), wasn't applied, since its energies, on structures that it relaxed and DFT didn't, shift there against each other by up to 0.64 eV, which is more than strain would explain, so the cell's size may matter more than usual.", "In the potential, and before any correction for the cell's size, the limiting hop has a resting place on the way, 0.13 eV below the saddle.", "For comparison, r²SCAN by the DFT code puts the limiting saddle 0.09 eV above the same form of the interstitial, in the same supercell, where HSE06 has 0.09.", "On the interstitial as r²SCAN had relaxed it, HSE06 found forces of 0.39 eV/Å (rms), and took 1 step, which moved atoms by up to 0.04 Å. On the saddle as r²SCAN had relaxed it, HSE06 found forces of 0.39 eV/Å (rms), and took 1 step, which moved atoms by up to 0.03 Å.", "The potential's own barrier has no value, since the interstitial's forms shift against each other by 0.72 eV between supercells of 48 and 240 atoms. Taken as they stand, its energies give 0.19 eV in this supercell.", "The search follows a limited number of forms and hops, and can miss a lower path. Of 9 candidate hops, 6 were followed to a saddle.", "The remaining notes are on the crystal's structure and ground state.", "Learned potentials relaxed some other structures of this formula and put them higher, and DFT didn't calculate them, so one may still be lower."]}, "run_times": {"this_property": ["HSE06 single point, 24 runs: from 16 s (16 atoms, 3×3×3 k-mesh) to 57 s (49 atoms, 1 k-point, charged cell) on 16 vCPUs (AMD EPYC), summing to 12 min.", "r²SCAN single point, 24 runs: from 3 s (16 atoms, 3×3×3 k-mesh) to 27 s (49 atoms, 1 k-point, charged cell) on 4 vCPUs (AMD EPYC), summing to 4.3 min.", "The learned potential PET-MAD, relaxations and nudged elastic bands for an interstitial's hops (49 atoms, at least 6 paths, minima and saddles relaxed again with 241 atoms): 8.7 min on 16 vCPUs (Intel Xeon).", "The learned potential PET-MAD, finite-difference Hessian to precondition DFT's steps, 9 runs (49 atoms): 26 to 68 s each on 4 vCPUs, summing to 6.3 min.", "Together these used 6.2 vCPU-hours."]}}